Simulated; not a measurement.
{"material": "amorphous Hf₉₅Zr₅ oxide", "family": "amorphous high-κ oxides", "design": {"base": "Hf", "second": "Zr", "second_percent": 5, "third": null, "third_percent": 0, "fourth": null, "fourth_percent": 0, "nitrogen": 0}, "nominal_atomic_percent": {"Hf": 31.67, "O": 66.67, "Zr": 1.67}, "method": "One cell of this glass, which learned potentials quenched from the melt and DFT then relaxed. One cell's values scatter about the glass's. Springs kept the hot anions from pairing. So fast a quench leaves more disorder than a real glass has, and the composition may really crystallise or unmix. VASP then calculated the cells in r²SCAN+rVV10 at one k-point, without spin. A learned potential proposes how the ions follow a strain or a field, and directions in which it slides are pinned. That can leave one cell's modulus a fifth too high. The moduli are Voigt's averages, an upper bound. Neighbours are counted within 1.32 times the cation's usual distance to its three nearest anions, and their means are over the cations. The mean bond length averages each kind of bond's median. The formation energy is from the elements' crystals and molecules, with no correction. The electrons' responses are plain r²SCAN's. The spectrum is of independent electrons on a finer mesh, with the empty bands raised by HSE06's shift. Tauc's line is fitted where α is 30,000 to 200,000 per cm, and no gap is given where it ends well below the cells' lowest transitions. The index is at 633 nm, from ε∞ in a finite field, with that spectrum's dispersion.", "check_against_measurements": {"summary": "Against measurements on dense films and bulk glasses of oxides and oxynitrides, this method's mean error, and its root-mean-square error in a change, were: density 1% low and 5% (45 cases); Young's modulus 18% low and 21% (29 cases); index 1% high and 3% (34 cases); dielectric constant κ 3% low and 37% (76 cases); Tauc gap 13% low and 23% (31 cases, and 1 with no value). Over amorphous materials of all sorts, they were 1% high and 2% for 50 bond lengths, and 1% high and 13% for 53 coordination numbers. No formation energy or thermal conductivity was compared.", "properties": {"density": {"bar": "met", "least_change_taken_as_resolved": "12%"}, "Young's modulus": {"bar": "missed, with an error in a change of 21% (23% among films), against a bar of 11% and 64% for predicting no change", "least_change_taken_as_resolved": "26%"}, "refractive index": {"bar": "missed, with an error in a change of 4.1% among films, against a bar of 3.5% and 19% for predicting no change", "least_change_taken_as_resolved": "7%"}, "dielectric constant κ": {"bar": "missed, with an error in a change of 37% (45% among films), against a bar of 15% and 90% for predicting no change", "least_change_taken_as_resolved": "57%"}, "Tauc gap": {"bar": "missed, with an error in a change of 23%, against a bar of 9% and 39% for predicting no change", "least_change_taken_as_resolved": "26%"}, "mean bond length": {"bar": "missed, with an error in a change of 2.7% among films, against a bar of 2% and 22% for predicting no change", "least_change_taken_as_resolved": "4%"}, "mean coordination number": {"bar": "missed, with an error in a change of 13% (15% among films), against a bar of 10% and 69% for predicting no change", "least_change_taken_as_resolved": "17%"}}}, "atoms_in_the_cell": {"Hf": 32, "O": 66, "Zr": 1}, "density_g_per_cm3": 9.25, "youngs_modulus_gpa": 150.796, "mean_coordination": 6.394, "mean_bond_length_angstrom": 2.1, "formation_energy_ev_per_atom": -3.733, "static_dielectric_constant": 16.972, "refractive_index": 2.087, "tauc_gap_ev": 5.51, "bulk_modulus_gpa": 168.627, "shear_modulus_gpa": 55.811, "electronic_dielectric_constant": 4.229, "hse06_gap_between_levels_at_gamma_ev": 5.256, "failures": [], "structure_from_the_learned_potential": {"cubic_cell_side_angstrom": 10.738, "positions_angstrom": {"Hf": [[0.637, 4.196, 4.029], [7.614, 1.046, 0.148], [7.969, 8.635, 9.458], [10.258, 8.975, 6.791], [5.376, 3.315, 5.151], [1.324, 6.297, 1.427], [10.498, 0.132, 10.054], [3.962, 4.476, 2.133], [8.611, 7.222, 1.7], [2.649, 0.124, 7.521], [5.137, 7.394, 1.0], [9.135, 3.204, 7.997], [3.896, 5.58, 9.443], [6.733, 6.125, 7.406], [2.831, 1.394, 2.812], [5.629, 6.52, 4.163], [5.76, 1.109, 8.241], [5.564, 10.139, 2.697], [2.434, 9.163, 0.304], [4.895, 8.53, 6.973], [10.154, 10.495, 2.446], [2.47, 8.938, 3.961], [6.944, 4.284, 10.578], [9.927, 3.236, 0.546], [9.859, 5.836, 6.361], [10.574, 6.26, 9.408], [2.149, 3.719, 7.401], [2.292, 7.012, 6.683], [2.677, 1.917, 10.229], [7.868, 8.61, 4.592], [7.97, 1.132, 5.295], [8.082, 4.37, 3.202]], "O": [[2.915, 5.395, 0.555], [2.105, 5.019, 2.948], [9.501, 4.732, 4.715], [6.947, 7.913, 0.407], [7.341, 2.764, 4.24], [9.615, 0.822, 4.117], [3.382, 3.611, 9.251], [4.302, 6.531, 2.661], [2.17, 5.639, 8.286], [0.73, 2.062, 10.644], [0.955, 3.132, 5.77], [1.15, 5.62, 5.631], [6.847, 10.468, 4.271], [0.597, 10.608, 6.86], [4.102, 2.761, 3.661], [4.353, 9.181, 1.315], [8.151, 4.637, 6.994], [3.826, 3.516, 6.41], [1.201, 7.43, 10.432], [9.203, 1.764, 9.494], [5.883, 5.194, 5.743], [6.348, 8.06, 8.307], [8.816, 4.376, 9.763], [9.557, 1.206, 1.24], [4.321, 6.594, 7.479], [6.187, 0.681, 1.415], [6.929, 10.586, 9.173], [2.762, 0.387, 1.026], [1.202, 10.518, 3.501], [3.856, 10.484, 3.628], [4.804, 10.508, 6.966], [6.527, 2.462, 9.617], [9.271, 7.296, 10.512], [5.28, 5.199, 0.577], [3.983, 0.851, 9.072], [7.809, 2.944, 1.118], [10.317, 6.53, 2.375], [8.672, 10.004, 0.157], [9.722, 9.479, 8.681], [9.407, 1.884, 6.524], [0.484, 9.793, 0.888], [7.834, 5.397, 1.388], [1.192, 2.315, 3.419], [9.404, 7.573, 5.458], [3.901, 7.581, 10.188], [6.409, 1.979, 6.505], [5.972, 5.168, 8.931], [7.686, 6.446, 3.692], [2.905, 8.809, 7.524], [2.556, 0.801, 5.63], [1.249, 8.425, 5.417], [0.378, 7.242, 7.583], [9.95, 3.779, 2.486], [8.924, 8.966, 2.865], [3.847, 7.768, 5.138], [6.22, 8.256, 3.037], [1.702, 10.352, 9.468], [1.758, 1.938, 8.174], [10.65, 4.496, 7.904], [8.546, 9.892, 6.064], [0.304, 4.948, 0.151], [3.32, 2.77, 1.253], [5.784, 4.59, 3.327], [6.431, 7.719, 5.771], [8.653, 6.888, 8.011], [2.063, 8.108, 2.193]], "Zr": [[0.618, 1.217, 5.301]]}}, "structure_relaxed_by_dft": {"cubic_cell_side_angstrom": 10.718, "positions_angstrom": {"Hf": [[0.628, 4.194, 4.016], [7.607, 1.048, 0.139], [7.957, 8.609, 9.448], [10.238, 8.962, 6.787], [5.368, 3.306, 5.146], [1.349, 6.291, 1.441], [10.484, 0.132, 10.03], [3.964, 4.454, 2.136], [8.63, 7.201, 1.691], [2.644, 0.129, 7.49], [5.132, 7.372, 1.006], [9.084, 3.189, 7.976], [3.89, 5.561, 9.425], [6.702, 6.13, 7.389], [2.815, 1.398, 2.809], [5.606, 6.512, 4.161], [5.754, 1.104, 8.232], [5.552, 10.119, 2.682], [2.443, 9.144, 0.295], [4.876, 8.521, 6.971], [10.121, 10.471, 2.417], [2.453, 8.95, 3.974], [6.944, 4.291, 10.555], [9.911, 3.241, 0.55], [9.832, 5.822, 6.359], [10.586, 6.237, 9.398], [2.118, 3.719, 7.389], [2.283, 7.0, 6.674], [2.665, 1.903, 10.211], [7.853, 8.58, 4.581], [7.951, 1.125, 5.269], [8.069, 4.371, 3.212]], "O": [[2.925, 5.382, 0.562], [2.111, 5.005, 2.951], [9.473, 4.717, 4.72], [6.95, 7.866, 0.406], [7.324, 2.758, 4.225], [9.573, 0.836, 4.075], [3.357, 3.604, 9.236], [4.282, 6.517, 2.662], [2.149, 5.639, 8.288], [0.72, 2.07, 10.606], [0.969, 3.113, 5.739], [1.157, 5.598, 5.63], [6.83, 10.438, 4.259], [0.59, 10.602, 6.862], [4.098, 2.755, 3.652], [4.366, 9.177, 1.279], [8.121, 4.644, 6.986], [3.804, 3.511, 6.393], [1.217, 7.417, 10.42], [9.18, 1.752, 9.463], [5.855, 5.182, 5.739], [6.33, 8.052, 8.299], [8.816, 4.384, 9.742], [9.544, 1.208, 1.213], [4.309, 6.577, 7.466], [6.179, 0.698, 1.415], [6.927, 10.558, 9.155], [2.745, 0.386, 1.031], [1.169, 10.498, 3.496], [3.845, 10.461, 3.595], [4.791, 10.498, 6.941], [6.534, 2.477, 9.568], [9.292, 7.294, 10.501], [5.281, 5.189, 0.59], [3.982, 0.855, 9.052], [7.797, 2.935, 1.097], [10.316, 6.478, 2.404], [8.657, 9.978, 0.182], [9.702, 9.463, 8.674], [9.393, 1.887, 6.496], [0.488, 9.765, 0.877], [7.843, 5.38, 1.389], [1.173, 2.316, 3.395], [9.377, 7.551, 5.464], [3.896, 7.554, 10.166], [6.406, 1.976, 6.494], [5.959, 5.168, 8.921], [7.668, 6.445, 3.694], [2.891, 8.795, 7.518], [2.541, 0.753, 5.576], [1.226, 8.413, 5.426], [0.37, 7.223, 7.574], [9.92, 3.762, 2.49], [8.924, 8.929, 2.867], [3.832, 7.766, 5.132], [6.194, 8.233, 3.021], [1.711, 10.353, 9.452], [1.757, 1.928, 8.149], [10.631, 4.455, 7.875], [8.546, 9.881, 6.041], [0.322, 4.941, 0.171], [3.304, 2.764, 1.25], [5.777, 4.586, 3.328], [6.411, 7.706, 5.767], [8.632, 6.883, 8.013], [2.082, 8.109, 2.203]], "Zr": [[0.588, 1.206, 5.274]]}}, "run_times": ["melt and quench on the learned potential PET-MAD-S 1.6, 4 runs (99 atoms): 4,427 to 6,131 s each on 4 vCPUs (AMD EPYC).", "r²SCAN+rVV10 relaxation in VASP, 6 runs (99 atoms): 254 to 1,139 s each on 16 vCPUs (AMD EPYC, Intel Xeon).", "r²SCAN response to a field in VASP, 4 runs (99 atoms): 843 to 1,996 s each on 16 vCPUs (AMD EPYC, Intel Xeon).", "r²SCAN+rVV10 force constants in VASP, 4 runs (99 atoms): 534 to 1,005 s each on 16 vCPUs (AMD EPYC, Intel Xeon).", "r²SCAN+rVV10 elastic constants in VASP, 6 runs (99 atoms): 823 to 1,295 s each on 16 vCPUs (AMD EPYC, Intel Xeon).", "HSE06 levels in VASP, 4 runs (99 atoms): 173 to 1,068 s each on 16 vCPUs (AMD EPYC, Intel Xeon).", "r²SCAN optical spectrum in VASP, 4 runs (99 atoms): 512 to 818 s each on 16 vCPUs (AMD EPYC, Intel Xeon).", "melt and quench on the learned potential PET-MAD-S 1.6 (with VASP's single points, to correct its pressure), 2 runs (99 atoms): 7,315 to 7,684 s each on 4 vCPUs (AMD EPYC)."]}